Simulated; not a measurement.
{"formula": "BiH4Cl", "space_group": "P2_1/m", "property": "effective masses", "method": {"name": "r²SCAN+rVV10 without spin–orbit coupling or phonons, as the bare bands' conductivity masses, averaged over each edge's carriers at 300 K", "program": "The DFT code and BoltzTraP2 26.3.1", "known_error": "In our tests on two lead chalcogenides, of whose gaps spin–orbit coupling takes much, masses without it were about four times the measured ones or more."}, "notes": ["The layers lie in the ab plane.", "A carrier's mass is the harmonic mean over directions.", "The distance to the next band is the least at one k-point, among the states within 0.1 eV of the edge.", "Coordinates of k are in the reciprocal axes of the conventional cell.", "The remaining notes are on the crystal's structure and ground state.", "Without spin–orbit coupling, the gap in r²SCAN+rVV10 of a compound of Pb, Bi or Po can be far wider than the real one, as it is in PbTe and Bi₂Te₃.", "With spin–orbit coupling a gap in r²SCAN+rVV10 is usually too narrow, so it needn't be nearer the real one than the gap without."], "caution": "Some of these results are doubtful; see the notes after them.", "values": {"electron_mass_mₑ": 0.17, "electron_masses_by_direction_mₑ": {"along a": 0.061, "along b": 1.4, "normal to the ab plane": 9.9}, "electron_mass_within_layers_mₑ": 0.12, "electron_density_of_states_mass_mₑ": 0.78, "effective_density_of_conduction_states_at_300_K_per_cm3": 1.7e+19, "conduction_bottom_at": "zone-boundary point k = (0.5, 0, −0.5)", "distance_to_the_next_conduction_band_eV": 1.31, "hole_mass_mₑ": 0.41, "hole_masses_by_direction_mₑ": {"along b": 0.17, "along a": 0.66, "normal to the ab plane": 36}, "hole_mass_within_layers_mₑ": 0.27, "hole_density_of_states_mass_mₑ": 1.5, "effective_density_of_valence_states_at_300_K_per_cm3": 4.5e+19, "valence_top_at": "zone-boundary point k = (0, 0, 0.5)", "distance_to_the_next_valence_band_eV": 0.1}, "structure": {"cell": {"a": 5.425, "b": 4.36, "c": 8.494, "beta": 98.88}, "sites": [["Bi", "2e", 0.0331, 0.25, 0.1285], ["H", "2e", 0.0696, 0.25, 0.5593], ["H", "2e", 0.2024, 0.25, 0.5982], ["H", "2e", 0.6284, 0.25, 0.6169], ["H", "2e", 0.6398, 0.25, 0.5306], ["Cl", "2e", 0.5483, 0.25, 0.1738]], "relaxed_in": "r²SCAN+rVV10", "starting_structure": "a calculated one from the Alexandria database"}, "ground_state": {"method": "r²SCAN+rVV10", "program": "dft", "energy_above_hull_meV_per_atom": 55, "magnetic_order": "none"}, "notes_on_the_results": {"notes": ["Spin–orbit coupling, which is left out, takes much of HSE06's gap, so the real masses may be far from these, and even several times lighter.", "HSE06 puts the valence top at zone-boundary point k = (0.5, 0, 0), so the holes' masses may differ from these.", "With spin–orbit coupling HSE06 leaves little or no gap, so the real crystal may be a semimetal without these band edges.", "The remaining notes are on the crystal's structure and ground state.", "The crystal's relaxation began in space group P-1 with 12 atoms in the primitive cell, and ended within 0.03 Å of the higher symmetry of space group P2_1/m.", "Spin–orbit coupling takes the ground state's density of states at the Fermi level from 0.00 to 0.05 per eV per atom."]}, "run_times": {"this_property": ["r²SCAN+rVV10 single point with band energies, 5 runs (12 atoms, 120 k-points): from 6 s (bands at 141 k-points) to 13 s (bands at 320 k-points) on 16 vCPUs (Intel Xeon), summing to 41 s.", "BoltzTraP2, band interpolation and Boltzmann transport (12 atoms, 3 bands, 649 irreducible k-points): 13 s on 4 vCPUs (Intel Xeon).", "Together these used 12 vCPU-minutes."]}}